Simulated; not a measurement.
{"series": "β-Hydride elimination from NEt2 in M(NEt2)4, in the gas", "what_changes": "the central atom, M", "about": "These values are gathered from the members' own records, and the series may have further members that aren't given here. A pair of members is compared in the methods that have both. The methods disagree on it if two put it in opposite orders, each by more than any stated margin, and it's otherwise too close to tell if one is within that margin. Signs are counted likewise. A percentage is null where the mean size is within the margin. Agreement between methods doesn't show that they're right.", "quantities": [{"quantity": "the reaction's enthalpy at 298 K, in kJ/mol", "methods_and_checks": ["Single points, in Gaussian bases, on PBE0-D3(BJ) structures, with shared vibrational and spin–orbit terms. CCSD(T) is in a triple-zeta basis, with MP2's correction to quadruple zeta. A member may never have been made. The check that follows covers only the members that are marked as within it. On 16 measured enthalpies of reductive elimination (of H2, CH4, SiH4 or a halogen, mostly from groups 13 and 14), ωB97M-V is off by a mean of 11 kJ/mol (3.7%), and passes the marks that were set beforehand."], "members": [{"member": "Ti(NEt2)4", "ωB97M-V": 156.6, "PBE0-D3(BJ)": 167.7, "r²SCAN-D4": 162.6, "ωB97M(2)": 160.6}, {"member": "Zr(NEt2)4", "ωB97M-V": 160.9, "PBE0-D3(BJ)": 170.3, "r²SCAN-D4": 162.9, "ωB97M(2)": 163.1}, {"member": "Hf(NEt2)4", "ωB97M-V": 162.2, "PBE0-D3(BJ)": 169.8, "r²SCAN-D4": 160.8, "ωB97M(2)": 165.5}, {"member": "V(NEt2)4", "ωB97M-V": 172.5, "PBE0-D3(BJ)": 186.1, "r²SCAN-D4": 180.2, "ωB97M(2)": 177.3}, {"member": "Mo(NEt2)4", "note": "The methods disagree on the spin of MoH(NEt2)3: the singlet is lower in ωB97M(2). Every value is for the triplet.", "ωB97M-V": 149.2, "PBE0-D3(BJ)": 151.3, "r²SCAN-D4": 137.9, "ωB97M(2)": 170.0}, {"member": "Si(NEt2)4", "ωB97M-V": 153.2, "PBE0-D3(BJ)": 147.2, "r²SCAN-D4": 142.7, "ωB97M(2)": 146.5}, {"member": "Ge(NEt2)4", "ωB97M-V": 97.4, "PBE0-D3(BJ)": 96.9, "r²SCAN-D4": 88.2, "ωB97M(2)": 94.7}, {"member": "Sn(NEt2)4", "ωB97M-V": 79.0, "PBE0-D3(BJ)": 81.4, "r²SCAN-D4": 74.1, "ωB97M(2)": 78.4}, {"member": "Pb(NEt2)4", "ωB97M-V": 53.2, "PBE0-D3(BJ)": 59.7, "r²SCAN-D4": 59.0, "ωB97M(2)": 60.4}], "agreement": {"margin": 4.0, "all methods": {"on_each_member's_sign": {"agree": 9, "disagree": 0}, "on_each_pair's_order": {"agree": 28, "disagree": 4, "too_close_to_tell": 4}}, "PBE0-D3(BJ) against ωB97M-V": {"on_each_member's_sign": {"agree": 9, "disagree": 0}, "on_each_pair's_order": {"agree": 31, "disagree": 0, "too_close_to_tell": 5}, "mean_difference": 5.13, "mean_absolute_difference_as_percent_of_the_mean_size": 5.0, "mean_absolute_difference_in_changes_between_members_as_percent_of_their_mean_size": 15.4}, "r²SCAN-D4 against ωB97M-V": {"on_each_member's_sign": {"agree": 9, "disagree": 0}, "on_each_pair's_order": {"agree": 31, "disagree": 0, "too_close_to_tell": 5}, "mean_difference": -1.76, "mean_absolute_difference_as_percent_of_the_mean_size": 5.0, "mean_absolute_difference_in_changes_between_members_as_percent_of_their_mean_size": 18.9}, "ωB97M(2) against ωB97M-V": {"on_each_member's_sign": {"agree": 9, "disagree": 0}, "on_each_pair's_order": {"agree": 29, "disagree": 3, "too_close_to_tell": 4}, "mean_difference": 3.59, "mean_absolute_difference_as_percent_of_the_mean_size": 4.4, "mean_absolute_difference_in_changes_between_members_as_percent_of_their_mean_size": 17.7}}}, {"quantity": "the saddle point's enthalpy over the separate reactants at 298 K, in kJ/mol", "methods_and_checks": ["Single points, in Gaussian bases, on PBE0-D3(BJ) structures, with shared vibrational and spin–orbit terms. CCSD(T) is in a triple-zeta basis, with MP2's correction to quadruple zeta. A member may never have been made. The check that follows covers only the members that are marked as within it. A check on 9 measured activation energies (of β-hydride elimination from alkyls of B, Al and Ga, and of the decay of SiH4, Si2H6 and GeH4) missed its marks, as only 5 gave a saddle in PBE0. With ωB97M-V added for such saddles, 9 of the same cases give one, and ωB97M-V is off by a mean of 10 kJ/mol (6.3%), and most on Si2H6, whose saddle lies under its products. Its changes between like molecules are 83% off, and too few are clear for a verdict."], "members": [{"member": "Ti(NEt2)4", "ωB97M-V": 178.3, "PBE0-D3(BJ)": 190.9, "r²SCAN-D4": 181.2, "ωB97M(2)": 180.3}, {"member": "Zr(NEt2)4", "note": "In enthalpy the saddle lies below the separate products, so parting those takes more than this barrier.", "ωB97M-V": 157.5, "PBE0-D3(BJ)": 165.3, "r²SCAN-D4": 155.2, "ωB97M(2)": 161.4}, {"member": "Hf(NEt2)4", "ωB97M-V": 163.5, "PBE0-D3(BJ)": 169.0, "r²SCAN-D4": 157.3, "ωB97M(2)": 165.6}, {"member": "V(NEt2)4", "ωB97M-V": 196.0, "PBE0-D3(BJ)": 206.1, "r²SCAN-D4": 194.3, "ωB97M(2)": 192.6}, {"member": "Mo(NEt2)4", "note": "The saddle is a singlet, and leads to products of that spin or to their complex. Reaching the triplet product needs a change of spin, and a saddle in that spin may lie lower. In enthalpy the saddle lies below the separate products, so parting those takes more than this barrier. The methods disagree on the spin of MoH(NEt2)3: the singlet is lower in ωB97M(2). Every value is for the triplet.", "ωB97M-V": 121.9, "PBE0-D3(BJ)": 112.9, "r²SCAN-D4": 83.1, "ωB97M(2)": 101.9}, {"member": "Si(NEt2)4", "ωB97M-V": 328.9, "PBE0-D3(BJ)": 316.1, "r²SCAN-D4": 307.2, "ωB97M(2)": 327.8}, {"member": "Ge(NEt2)4", "ωB97M-V": 292.8, "PBE0-D3(BJ)": 280.1, "r²SCAN-D4": 265.2, "ωB97M(2)": 291.3}, {"member": "Sn(NEt2)4", "ωB97M-V": 214.6, "PBE0-D3(BJ)": 204.9, "r²SCAN-D4": 185.6, "ωB97M(2)": 212.2}], "agreement": {"margin": 4.0, "all methods": {"on_each_member's_sign": {"agree": 8, "disagree": 0}, "on_each_pair's_order": {"agree": 26, "disagree": 1, "too_close_to_tell": 1}}, "PBE0-D3(BJ) against ωB97M-V": {"on_each_member's_sign": {"agree": 8, "disagree": 0}, "on_each_pair's_order": {"agree": 26, "disagree": 0, "too_close_to_tell": 2}, "mean_difference": -1.02, "mean_absolute_difference_as_percent_of_the_mean_size": 4.9, "mean_absolute_difference_in_changes_between_members_as_percent_of_their_mean_size": 15.6}, "r²SCAN-D4 against ωB97M-V": {"on_each_member's_sign": {"agree": 8, "disagree": 0}, "on_each_pair's_order": {"agree": 26, "disagree": 1, "too_close_to_tell": 1}, "mean_difference": -15.6, "mean_absolute_difference_as_percent_of_the_mean_size": 7.9, "mean_absolute_difference_in_changes_between_members_as_percent_of_their_mean_size": 22.6}, "ωB97M(2) against ωB97M-V": {"on_each_member's_sign": {"agree": 8, "disagree": 0}, "on_each_pair's_order": {"agree": 28, "disagree": 0}, "mean_difference": -2.55, "mean_absolute_difference_as_percent_of_the_mean_size": 2.2, "mean_absolute_difference_in_changes_between_members_as_percent_of_their_mean_size": 9.1}}}]}